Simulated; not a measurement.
{"formula": "Y(BH4)3", "space_group": "Fm-3c", "property": "point defect", "of": {"defect": "Ca on Y's site"}, "method": {"name": "r²SCAN supercell at one k-point, searched from several starting structures in PBEsol, corrected for its size, and set against HSE06's band edges", "program": "VASP 6.6.1, with our DFT code for the band edges and the permittivity, and pydefect 0.10.1 for the correction", "known_error": "Twenty-four acceptors' levels were 0.26 eV from measured ones on average, and mostly too deep; formation energies were 0.5 eV off for Schottky and Frenkel pairs, nearly all in halides, and a like calculation of neutral oxygen vacancies was 0.8 eV off."}, "notes": ["Charges from +1 to −1 were calculated, in a supercell of 128 atoms whose images lie 11.0 Å apart. There, at one mean-value k-point, away from Γ, VASP relaxed ten defect structures with PBEsol, and then, with r²SCAN, the best at each charge that the defect held. A relaxation stops, often at its first step in the second functional, once it is predicted to gain under 4 meV more in the first or 8 meV in the second, and that gain is counted. One that runs out of steps may have up to 50 meV left. The size correction (after Kumagai and Oba) uses a static permittivity of 5.0.", "This Ca has no valence electron left to give once the defect's charge is −1, so at +1 the further holes are on the host's atoms. Only the nearest neighbours are listed, so longer bonds may be left out. HSE06 often makes so wide a gap too narrow, by a few tenths of an eV or, in the widest, by over 2 eV, so levels may lie further from one edge or both than is given, and one just inside the true gap may be missed. The edges' error also passes into the formation energies of charged states, and of those with a shallow or localised carrier.", "The remaining notes are on the crystal's structure and ground state.", "The gap in r²SCAN is typically 20 to 30% too narrow, by our tests."], "caution": "Some of these results are doubtful; see the notes after them.", "structure": {"cell": {"a": 10.993}, "sites": [["Y", "8b", 0, 0, 0], ["B", "24c", 0.25, 0, 0], ["H", "96i", 0, 0.0927, 0.1886]], "relaxed_in": "r²SCAN", "starting_structure": "a calculated one from the Open Quantum Materials Database"}, "values": {"host_band_gap_eV": 5.89, "stable_charges": [1, -1], "transition_levels": [{"charges": "+1/-1", "above_valence_band_eV": 2.78, "below_conduction_band_eV": 3.11}], "formation_energy_with_fermi_level_at_valence_band_top_eV": {"+1": 1.06, "-1": 6.62}, "formation_energy_with_fermi_level_in_mid_gap_eV": 3.67, "growth_for_these_energies": {"chemical_potentials_from_elements_at_0_K_eV": {"Ca": -3.63, "Y": -2.27}, "in_equilibrium_with": ["solid YH₃ from the Materials Project", "solid YB₄ from the Materials Project", "solid CaB₁₂H₁₂ from the Materials Project"]}}, "ground_state": {"method": "r²SCAN", "program": "our DFT code", "energy_above_hull_meV_per_atom": 0, "magnetic_order": "none"}, "notes_on_the_results": {"notes": ["Aligned by the mean electrostatic potential, HSE06's valence-band top lies 0.54 eV below r²SCAN's, and its conduction-band bottom 0.28 eV above r²SCAN's, whose gap is 5.07 eV with the supercell's settings. Unless it is said below, a deep level stays put while those edges move, so its depth changes by that edge's shift.", "The level (+1/−1) takes more than one electron at once (negative U), and there the charge 0 lies 0.55 eV higher with its hole self-trapped (and its self-interaction taken out).", "At a charge of −1, it has 12 H at 2.39 Å and 6 B at 2.80 Å, where Y had 12 H at 2.31 Å and 6 B at 2.75 Å. At a charge of +1, it has 10 H at 2.19 to 2.40 Å and 4 B at 2.58 to 2.72 Å, where Y had 12 H at 2.31 Å and 6 B at 2.75 Å (of which 2 B are now 3.01 to 3.10 Å away and 3 H are now 2.87 to 3.38 Å away), and lies 0.4 Å off the site, and 2 H atoms have moved 2.2 to 2.7 Å off their sites, and two H have formed a bond of 0.87 Å.", "By these energies the crystal can't form from H₂ at 1000 K and 1 bar (−0.71 eV for H), so the growth that needs the least of that gas is taken, whether or not it is the best.", "These further numbers aren't settled. The distortion that traps the hole costs 2.04 eV, so that its light would peak at 1.62 eV.", "With the Fermi level at the valence-band top, the formation energy is 4.39 eV at a charge of 0. By these runs that charge is never stable."]}, "run_times": {"this_property": ["Our DFT code, r²SCAN single point (32 atoms, 3×3×3 k-mesh): 4 s on 4 vCPUs (AMD EPYC).", "Our DFT code, HSE06 single point (32 atoms, 16 k-points): 14 s on 16 vCPUs (Intel Xeon).", "Our DFT code, r²SCAN single point with band energies (32 atoms, 4×4×4 k-mesh, bands at 4 k-points): 4 s on 4 vCPUs (AMD EPYC).", "Our DFT code, r²SCAN DFPT Γ-point phonons, permittivity and Born charges with their ground state (32 atoms, 3×3×3 k-mesh, further k-points of its own for the field's response): 15 s on 16 vCPUs (AMD EPYC).", "pydefect, finite-size charge corrections, 19 runs: 2 to 7 s each on 4 vCPUs (AMD EPYC), summing to 61 s.", "Its runs, timed or not, include those on the perfect crystal, and any on an element, but not those behind its hull of competing phases."]}}